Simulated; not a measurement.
{"formula": "YSc2RhAl3Si2", "space_group": "Amm2", "property": "plasma frequency and Fermi velocity", "method": {"name": "r²SCAN", "program": "The DFT code and BoltzTraP2 26.3.1", "known_error": "In our tests on 28 metals, its plasma frequencies missed the measured ones by 13% in the median and were mostly too high, most of all in the magnets Fe and FeSn, at 1.7 and 2.6 times the measured."}, "notes": ["BoltzTraP2 interpolated the bands from 225 irreducible k-points. The sums over the Fermi surface are at 300 K, without spin–orbit coupling. The plasma frequency is Drude's, unscreened. All electrons are taken to have one mean free path λ, which isn't calculated. Correlations that make electrons heavier are left out."], "structure": {"cell": {"a": 4.121, "b": 11.658, "c": 6.646}, "sites": [["Y", "2a", 0, 0, 0], ["Sc", "4d", 0, 0.2086, 0.3742], ["Rh", "2a", 0, 0, 0.5666], ["Al", "2b", 0.5, 0, 0.3423], ["Al", "4e", 0.5, 0.1196, 0.6958], ["Si", "4e", 0.5, 0.1714, 0.0804]], "relaxed_in": "r²SCAN", "starting_structure": "a calculated one from the Open Quantum Materials Database"}, "values": {"plasma_frequency_eV": 2.71, "rms_fermi_velocity_1e5_m_per_s": 4.15, "resistivity_times_mean_free_path_1e-16_ohm_m2": 29.3, "lowest_plasma_frequency_eV": 2.59, "highest_plasma_frequency_eV": 2.82, "resistivity_times_mean_free_path_along_best_axis_1e-16_ohm_m2": 24.2, "resistivity_times_mean_free_path_along_worst_axis_1e-16_ohm_m2": 32.7}, "ground_state": {"method": "r²SCAN", "program": "dft", "energy_above_hull_meV_per_atom": 8, "magnetic_order": "none"}, "notes_on_the_results": {"notes": ["The plasma frequency is 2.82 eV along a, 2.73 along b and 2.59 along c, with a root mean square of 2.71. On their own k-mesh, these sums have 0.29 states per eV and atom at the Fermi level.", "The resistivity times λ is 24.2 × 10⁻¹⁶ Ω m² along a, 32.7 along b and 32.7 along c, with a harmonic mean of 29.3."]}, "run_times": {"this_property": ["r²SCAN single point with band energies (9 atoms, 288 k-points, bands at 96 k-points): 24 s on 4 vCPUs (AMD EPYC).", "r²SCAN single point with band energies, 2 runs (9 atoms, 288 k-points): 14 s (bands at 225 k-points) and 17 s (bands at 320 k-points) on 16 vCPUs (AMD EPYC).", "BoltzTraP2, band interpolation and Boltzmann transport, 2 runs (9 atoms, 6 bands): 5 s (96 irreducible k-points) and 5 s (225 irreducible k-points) on 4 vCPUs (AMD EPYC).", "Together these used 11 vCPU-minutes."]}}